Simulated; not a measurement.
{"formula": "RhPt6Ag", "space_group": "P4/mmm", "property": "electric field gradients and quadrupole couplings", "method": {"name": "r²SCAN", "program": "dft", "known_error": "These runs use the DFT code's usual PAW data, as the ground state did."}, "notes": ["The gradients are for atoms at rest. Vzz is the tensor's principal value of largest size. A site's number counts its element's sites in the structure's order.", "Spin–orbit coupling is left out, which can move the gradients at and beside Pt. In our tests it moved some heavy elements' by next to nothing, and Bi's in Bi₂Se₃ by over half.", "The gradients are those of the magnetic state, whose order, uneven filling of the orbitals or slight distortion can give a site a gradient or an asymmetry that the structure's symmetry forbids. Where it makes a site's atoms differ, the largest is given.", "The remaining notes are on the crystal's structure and ground state.", "The magnetic orders were compared without spin–orbit coupling, which is strong on Rh, and can change which is lowest.", "r²SCAN can give a metal moments that are too large, or that the real one lacks, and can choose the wrong order."], "caution": "Some of these results are doubtful; see the notes after them.", "structure": {"cell": {"a": 3.947, "c": 7.872}, "sites": [["Rh", "1a", 0, 0, 0], ["Pt", "1c", 0.5, 0.5, 0], ["Pt", "1d", 0.5, 0.5, 0.5], ["Pt", "4i", 0, 0.5, 0.2446], ["Ag", "1b", 0, 0, 0.5]], "relaxed_in": "r²SCAN", "starting_structure": "a calculated one from the Alexandria database"}, "values": {"sites": {"Rh": {"Vzz_1e21_V_per_m2": -1.55, "asymmetry": 0.0}, "Pt1": {"Vzz_1e21_V_per_m2": -1.2, "asymmetry": 0.0, "Vzz_axis": "along c"}, "Pt2": {"Vzz_1e21_V_per_m2": 2.69, "asymmetry": 0.0, "Vzz_axis": "along c"}, "Pt3": {"Vzz_1e21_V_per_m2": -0.43, "asymmetry": 0.61, "Vzz_axis": "at right angles to c"}, "Ag": {"Vzz_1e21_V_per_m2": 1.61, "asymmetry": 0.0}}}, "ground_state": {"method": "r²SCAN", "program": "dft", "energy_above_hull_meV_per_atom": 24, "magnetic_order": "ferromagnetic"}, "notes_on_the_results": {"notes": ["At Pt1, a coarser mesh of k-points changes the gradient by 11%.", "At Pt2, a coarser mesh of k-points changes the gradient by 6%.", "At Pt3, a coarser mesh of k-points changes the gradient by 23%.", "By Löwdin's projections in the DFT code, Pt1's d orbitals hold 8.92 electrons, and dxy + dx²−y² − (dxz + dyz)/2 − dz² is +0.02, with z along the axis of Vzz; Pt2's d orbitals hold 9.04 electrons, and dxy + dx²−y² − (dxz + dyz)/2 − dz² is +0.13, with z along the axis of Vzz; Pt3's d orbitals hold 8.96 electrons, and dxy + dx²−y² − (dxz + dyz)/2 − dz² is +0.06, with z along the axis of Vzz. These counts move charge from anions to cations, so they compare only between sites with like neighbours, and to about 0.03 electron. A positive imbalance makes Vzz more positive, but uneven p orbitals, which aren't counted, often outweigh it.", "The gradient at Pt1, Pt2 and Pt3 is what is left of large parts that cancel.", "At Rh and Ag, a coarser mesh of k-points may change the gradient by up to a quarter, or by 0.04 × 10²¹ V/m² where it is small.", "We haven't compared a gradient at Pt1, Pt2 and Pt3 with measurement, so the known error doesn't cover it."]}, "run_times": {"this_property": ["r²SCAN single point with electric field gradients (8 atoms, 3,150 k-points, spin-polarised): 79 s on 16 vCPUs (Intel Xeon).", "r²SCAN single point with electric field gradients on a coarser k-mesh as a check (8 atoms, 1,536 k-points, spin-polarised): 99 s on 4 vCPUs (Intel Xeon).", "r²SCAN single point (8 atoms, 784 k-points, spin-polarised): 2.0 min on 4 vCPUs (AMD EPYC).", "Together these used 36 vCPU-minutes."]}}